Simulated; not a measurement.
{"formula": "MnAl", "space_group": "I4_1/amd", "property": "plasma frequency and Fermi velocity", "method": {"name": "r²SCAN", "program": "The DFT code and BoltzTraP2 26.3.1", "known_error": "In our tests on 28 metals, its plasma frequencies missed the measured ones by 13% in the median and were mostly too high, most of all in the magnets Fe and FeSn, at 1.7 and 2.6 times the measured."}, "notes": ["BoltzTraP2 interpolated the bands from 330 irreducible k-points. The sums over the Fermi surface are at 300 K, without spin–orbit coupling. The plasma frequency is Drude's, unscreened. All electrons are taken to have one mean free path λ, which isn't calculated. Correlations that make electrons heavier are left out.", "These are the figures of the magnetic order that is given, and can change much with that order.", "The remaining notes are on the crystal's structure and ground state.", "r²SCAN can give a metal moments that are too large, or that the real one lacks, and can choose the wrong order.", "r²SCAN's large moments on Mn made several metals' volumes over 5% too large in our tests."], "caution": "The crystal's structure or ground state is in some doubt; see the notes after the results.", "values": {"plasma_frequency_eV": 4.63, "rms_fermi_velocity_1e5_m_per_s": 5.61, "resistivity_times_mean_free_path_1e-16_ohm_m2": 15.5, "lowest_plasma_frequency_eV": 3.52, "highest_plasma_frequency_eV": 5.09, "resistivity_times_mean_free_path_along_best_axis_1e-16_ohm_m2": 14.1, "resistivity_times_mean_free_path_along_worst_axis_1e-16_ohm_m2": 19.3, "spin_polarisation_of_current_percent": 54}, "structure": {"origin_choice": 2, "cell": {"a": 3.673, "c": 8.257}, "sites": [["Mn", "4a", 0, 0.75, 0.125], ["Al", "4b", 0, 0.25, 0.375]], "relaxed_in": "r²SCAN", "starting_structure": "a calculated one from the Alexandria database"}, "ground_state": {"method": "r²SCAN", "program": "dft", "energy_above_hull_meV_per_atom": 37, "magnetic_order": "ferromagnetic"}, "notes_on_the_results": {"notes": ["The plasma frequency is 5.09 eV in the ab plane and 3.52 along c, with a root mean square of 4.63.", "The resistivity times λ is 14.1 × 10⁻¹⁶ Ω m² in the ab plane and 19.3 along c, with a harmonic mean of 15.5.", "The mean plasma frequency is 4.07 eV for the majority spin and 2.21 eV for the minority spin, which add in squares. In these sums the two spins have 0.12 and 0.25 states per eV and atom, with root-mean-square velocities of 8.74 and 3.24 × 10⁵ m/s. With one relaxation time, the current's spin polarisation is 54%, in favour of the majority spin.", "The remaining notes are on the crystal's structure and ground state.", "The crystal lies 37 meV per atom above another structure of this formula, one from the Materials Project in space group P4/mmm."]}, "run_times": {"this_property": ["r²SCAN single point with band energies, 3 runs (4 atoms, 3,888 k-points, spin-polarised): from 8 s (bands at 153 k-points) to 15 s (bands at 330 k-points) on 16 vCPUs (Intel Xeon), summing to 34 s.", "BoltzTraP2, band interpolation and Boltzmann transport, 2 runs (4 atoms, 9 bands): 21 s (330 irreducible k-points) and 23 s (153 irreducible k-points) on 4 vCPUs (AMD EPYC).", "Together these used 12 vCPU-minutes."]}}